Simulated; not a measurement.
{"property": "adsorption energy", "adsorbate": "CCTBA", "adsorbate_name": "dicobalt hexacarbonyl tert-butylacetylene", "adsorbate_formula": "C12H10Co2O6", "surface": "bare Ir(111)", "series": ["Adsorption of CCTBA on the close-packed faces of bare metals, changing the metal"], "definition": "The energy of the slab with one adsorbate, less those of the relaxed clean slab and the free adsorbate, so that a negative one means binding. It has no zero-point, thermal or spin–orbit term.", "method": "Plane-wave PAW DFT, with a dipole correction and Gaussian smearing of 0.2 eV, extrapolated to none. r²SCAN+rVV10 relaxed the slabs at a cutoff of 570 eV with a shifted 2×2 mesh, and their energies are single points with a shifted 3×3 mesh. rev-vdW-DF2 and vdW-DF2 each relaxed the lowest structure and its references again, with no search of its own (so a looser form may be lower in it) and with the slab scaled to its own lattice, at 510 eV (570 for vdW-DF2). The free adsorbate is in a box, at Γ with 0.01 eV of smearing, relaxed from a conformer that the learned potential OrbMol chose. The DFT code's cutoffs are the middle of a smooth edge, and its single points have its search for lower electronic states. The slab's runs have no spin, and that with the adsorbate was tested for a magnetic state.", "slab": "The slab was cut from the bulk crystal, with 4 atomic layers. The lowest 2 are held at the bulk's places. Its pattern was then repeated in a wider cell. Its cell has 100 Ir, and one adsorbate on one side, which is 0.63 per nm².", "search": "The learned potential PET-MAD with D3 and another learned potential proposed poses from 240 starts and 64 further moves. DFT took a few steps in 16 trials, and went on to relax 5. The search was for the whole molecule, and didn't look for its reactions, whose products may lie much lower. A further search with PET-MAD, from 80 more starts, let the molecule's ligands slip on its metal, and DFT's trials include its best whole poses. Starts were put in contact, so a barrier may lie between the gas and a structure here.", "known_errors": "Against 16 measured energies of NH₃ and small organic molecules on Cu, Ag, Au and Pt, r²SCAN+rVV10 failed our check. It missed them by 0.22 eV on average (31% of their mean), always binding too strongly, and changes between like cases by 0.22 eV (42%). The other methods' errors in the energies were 11% in rev-vdW-DF2, 34% in vdW-DF2 and 55% in RPBE (4 cases). None of those adsorbates had Co. Against the RPA on its own structures, on Cu, Ru, Mo and TiN, r²SCAN+rVV10 bound molecules more strongly by 0.42 eV on average (44%, in 38 cases), and atoms and radicals by 0.45 eV (12%, in 17). rev-vdW-DF2 did so by 21% and 13%. In 70 random cases, two searches that were at least as thorough as this one differed by over 0.05 eV in five (by up to 1.2 eV, or about 50%), and in a sixth only one of them found a minimum with the molecule whole. So a lower structure is missed in a few per cent or more. In 25 cases, 1.3 to 2 times the area moved the energy by 0.02 eV on average (1%), and 0.19 at most. On ten metallic faces two more held layers moved CO's and O's energies by 0.06 eV on average (2%), and by 0.13 at most. ", "notes": ["A ligand has slipped or loosened, so that 8 of the molecule's 10 Co–C bonds are still near a normal length."], "doubts": ["Some of these results are doubtful; see the notes after them."], "adsorption_energy_eV": {"r²SCAN+rVV10": -6.0, "rev-vdW-DF2": -5.21, "vdW-DF2": null}, "why_null": {"vdW-DF2": "It didn't keep this form in that functional. It is split into C11H10Co2O5 (bonded to the surface's Ir) and CO (bonded to the surface's Ir). Within the adsorbate 3 Co–C and 1 Co–Co bonds opened."}, "lower_product_from_another_start": {"about": "So in r²SCAN+rVV10 the whole adsorbate is at best metastable. The barrier to this wasn't calculated and may be high, and other products may lie lower.", "binding": "It is split into C10H9Co2O4 (bonded to the surface's Ir), 2 × CO (bonded to the surface's Ir) and H (bonded to the surface's Ir). Within the adsorbate 1 C–H and 2 Co–C bonds opened.", "energy_from_the_same_zero_eV": {"r²SCAN+rVV10": -6.9, "rev-vdW-DF2": -5.96}}, "in_r²SCAN+rVV10": {"geometry": {"about": "A bond here is a distance within 0.4 Å of the sum of two covalent radii, or 0.3 Å with H.", "binding": "6 of its C are each bonded to 1 Ir of the surface; 1 of its Co is bonded to 1 Ir of the surface; 1 of its Co is bonded to 2 Ir of the surface. Within the adsorbate 2 Co–C and 1 Co–Co bonds opened.", "bonds_to_the_surface": {"adsorbate C (which had bonds to 1 Co and 1 O) to surface Ir": {"ang": [1.95, 1.95, 1.98, 1.98], "bond_index_ICOBI": [0.75, 0.76, 0.69, 0.68]}, "adsorbate C (which had bonds to 1 C, 1 H and 2 Co) to surface Ir": {"ang": [2.04], "bond_index_ICOBI": [0.68]}, "adsorbate Co (which had bonds to 5 C and 1 Co) to surface Ir": {"ang": [2.56, 2.56, 2.56], "bond_index_ICOBI": [0.2, 0.24, 0.2]}, "adsorbate C (which had bonds to 2 C and 2 Co) to surface Ir": {"ang": [2.11], "bond_index_ICOBI": [0.67]}}, "height_of_its_lowest_C_over_the_outermost_Ir_ang": 2.0, "its_most_changed_bonds_free_and_adsorbed_ang": {"Co–Co": [[2.445, 4.659]], "Co–C": [[1.965, 3.264], [1.944, 2.667], [1.749, 1.977], [1.787, 1.995]], "C–C": [[1.342, 1.477], [1.5, 1.544], [1.527, 1.546], [1.536, 1.525]]}, "largest_move_in_the_slab_but_for_H_ang": {"Ir": 0.27}, "shortest_distance_to_its_periodic_images_ang": 4.95}, "parts_of_the_energy_eV": {"straining_the_slab": 1.14, "straining_the_adsorbate": 7.81, "between_its_periodic_images_without_the_slab": -0.01, "joining_the_two_in_those_shapes": -14.94}, "rVV10's_term_within_the_whole_eV": -1.68, "bader_charges_e": {"net_on_the_adsorbate's_atoms": -0.5, "at_its_closest_bonds_before_and_after": {"adsorbate C (which had bonds to 1 Co and 1 O)": [1.04, 0.87], "adsorbate C (which had bonds to 1 C, 1 H and 2 Co)": [-0.32, -0.29], "adsorbate Co (which had bonds to 5 C and 1 Co)": [0.66, 0.63], "adsorbate C (which had bonds to 2 C and 2 Co)": [-0.28, -0.25]}}, "dipole_of_the_free_adsorbate_debye": 2.81, "work_function_clean_and_covered_eV": [5.62, 5.51], "d_band_centre_of_the_clean_site_from_the_fermi_level_eV": {"Ir": -2.31}, "other_relaxed_structures": [{"binding": "1 of its C is bonded to 1 Ir of the surface. Within the adsorbate 1 Co–H bond formed.", "closest_bonds": ["adsorbate C (which had bonds to 1 C, 1 H and 2 Co) to surface Ir, 2.04 Å"], "energy_from_the_same_zero_eV": -1.42}, {"binding": "Its H is near enough to the surface's Ir for a long or partial bond.", "closest_bonds": ["adsorbate H (which had bonds to 1 C) to surface Ir, 2.12 Å"], "energy_from_the_same_zero_eV": -1.15}], "structure": {"about": "In Å, from the slab's nearest atom, with z along the outward normal.", "cell_ang": [[13.555, 0.0, 0.0], [-6.777, 11.739, 0.0], [0.0, 0.0, 31.0]], "adsorbate": ["C -3.37 -1.75 3.07", "C -3.93 -0.34 3.13", "C -5.46 -0.41 2.97", "C -3.68 0.22 4.55", "C -3.32 0.59 2.06", "C -3.78 1.99 1.92", "Co -1.36 0.87 1.99", "C -0.98 0.99 3.68", "O -0.60 1.14 4.74", "C -0.96 2.74 1.86", "O -0.65 3.59 2.62", "C 0.16 -0.39 1.90", "O 0.71 -1.03 2.71", "Co -5.48 3.04 1.98", "C -7.24 2.33 1.91", "O -8.06 2.05 2.70", "C -5.55 3.08 3.71", "O -5.64 3.13 4.85", "C -5.44 5.03 1.96", "O -5.41 5.81 2.83", "H -3.71 -2.32 3.94", "H -2.28 -1.77 3.05", "H -3.73 -2.29 2.18", "H -5.75 -0.66 1.93", "H -5.86 -1.21 3.60", "H -5.95 0.53 3.24", "H -2.72 -0.11 4.94", "H -3.70 1.31 4.58", "H -4.45 -0.15 5.22", "H -3.22 2.71 2.52"], "nearest_atoms_of_the_slab": ["Ir 0.00 0.00 0.00", "Ir -5.47 4.80 0.03", "Ir -6.91 2.35 -0.04", "Ir -1.37 2.48 -0.06", "Ir -4.08 2.39 -0.06", "Ir -2.84 0.01 0.09", "Ir -5.52 0.00 -0.18", "Ir -4.13 -2.32 -0.17", "Ir -6.86 -2.32 -0.19", "Ir -0.03 4.80 -0.19", "Ir 1.32 -2.33 -0.19", "Ir 1.35 2.42 -0.19", "Ir -9.57 2.40 -0.19", "Ir -1.43 -2.33 -0.18", "Ir -4.11 7.12 -0.18", "Ir -8.22 0.01 -0.19", "Ir 2.68 0.04 -0.19", "Ir -6.85 7.11 -0.18", "Ir -8.23 4.77 -0.18", "Ir -2.74 4.79 -0.18", "Ir -2.78 -4.65 -0.18", "Ir -5.48 -4.64 -0.18"]}}, "as_the_other_functionals_relaxed_it": {"rev-vdW-DF2": {"lattice_longer_by_percent": 0.6, "bond_from_its_C_to_Ir_ang": 1.97}}, "orbital_levels_from_the_vacuum_eV": {"about": "An empty level within 1.2 eV of the vacuum is left out.", "r²SCAN+rVV10": {"free_adsorbate": {"highest_filled": -6.08, "lowest_empty": -3.33}}}, "notes_on_the_results": {"doubts": ["It counts as whole, but has 2 Co–C and 1 Co–Co bonds stretched by over 18%, and so has gone part of the way to a reaction."]}, "runs_below": "They are those on the slab with its adsorbate, and any that ran out of memory. The references' had like inputs, and are left out with their warnings. The first steps were stopped after six on purpose, which the DFT code can call a failure.", "run_times": ["relaxations with a learned potential, and not DFT (130 atoms): 52 s on one shared H100.", "search for poses with the learned potential PET-MAD-S 1.6.0 and D3, 2 runs (130 atoms): 1,429 to 1,921 s each on 16 vCPUs (AMD EPYC, Intel Xeon).", "run in the DFT code that needed more memory, 15 runs: 151 to 645 s each on 8 vCPUs (AMD EPYC, Intel Xeon).", "r²SCAN+rVV10 first steps from several poses in the DFT code, 5 runs (130 atoms): 1,214 to 5,495 s each on 16 vCPUs (AMD EPYC, Intel Xeon).", "r²SCAN+rVV10 relaxation, 6 runs (130 atoms): 557 to 1,817 s each on 16 vCPUs (AMD EPYC, Intel Xeon).", "r²SCAN+rVV10 single point, 4 runs (130 atoms): 425 to 2,915 s each on 32 vCPUs (Intel Xeon).", "rev-vdW-DF2 relaxation, 2 runs (130 atoms): 577 to 731 s each on 16 vCPUs (Intel Xeon).", "rev-vdW-DF2 single point, 2 runs (130 atoms): 168 to 243 s each on 32 vCPUs (Intel Xeon).", "vdW-DF2 relaxation, 2 runs (130 atoms): 709 to 1,476 s each on 16 vCPUs (AMD EPYC, Intel Xeon).", "vdW-DF2 single point, 2 runs (130 atoms): 109 to 259 s each on 32 vCPUs (AMD EPYC, Intel Xeon)."]}